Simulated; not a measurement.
{"material": "amorphous Ge₃₀In₂₉Sn₂₉Zn₁₂ oxide", "nominal_atomic_percent": {"Ge": 10.97, "In": 10.6, "O": 63.44, "Sn": 10.6, "Zn": 4.39}, "how_its_cells_were_made": "The learned potential PET-MAD-S 1.6 cooled 6 melts of about 100 atoms (starting temperature 3500 to 3900 K) at 77 to 87 K/ps, with its pressure corrected to DFT's, to 45% of their starting temperature, and then to 300 K in a few ps. VASP, in r²SCAN+rVV10 without spin, then relaxed each glass's atoms and volume at 0 K. Springs kept the hot anions from pairing. So fast a quench leaves more disorder than a real glass has, and the composition may really crystallise or unmix.", "cell": "Number 3 of 6. One cell's values scatter about the glass's.", "atoms_in_the_cell": {"Ge": 11, "In": 12, "O": 66, "Sn": 11, "Zn": 4}, "structure": {"method": "A learned potential's quench, last relaxed in r²SCAN+rVV10 by our DFT code.", "cubic_cell_side_angstrom": 11.045, "positions_angstrom": {"Ge": [[5.09, 6.01, 3.4], [1.31, 7.27, 0.96], [4.08, 7.53, 9.22], [0.97, 9.83, 9.56], [9.04, 5.64, 8.24], [9.44, 1.74, 3.93], [6.75, 7.67, 7.26], [7.7, 5.08, 5.34], [3.54, 3.49, 4.93], [1.71, 5.37, 6.44], [1.13, 1.88, 9.82]], "In": [[8.62, 9.83, 8.44], [5.98, 1.7, 4.39], [9.24, 2.74, 10.1], [9.04, 10.2, 0.47], [1.01, 8.77, 6.56], [3.24, 0.56, 7.26], [5.76, 2.53, 9.54], [7.44, 9.89, 5.06], [1.69, 1.16, 4.14], [1.05, 3.34, 1.89], [9.68, 6.04, 0.58], [3.9, 1.73, 1.29]], "O": [[5.56, 2.14, 2.41], [2.26, 7.04, 6.52], [7.6, 2.69, 8.67], [0.04, 7.47, 2.19], [8.24, 8.69, 6.78], [7.32, 10.62, 1.75], [2.0, 1.33, 1.94], [2.34, 3.13, 3.73], [0.33, 2.89, 11.0], [2.99, 9.67, 6.23], [2.92, 3.58, 0.81], [1.25, 4.83, 8.03], [1.46, 0.23, 10.61], [5.87, 9.02, 0.29], [5.74, 10.58, 3.92], [2.74, 6.5, 1.5], [1.29, 8.39, 8.62], [4.77, 4.36, 4.17], [3.17, 4.32, 6.45], [5.07, 5.31, 1.74], [0.47, 6.3, 10.83], [6.72, 6.35, 6.03], [9.06, 5.8, 4.44], [5.41, 1.04, 11.02], [3.87, 9.27, 9.38], [9.33, 4.83, 9.82], [1.62, 1.54, 6.16], [6.56, 8.71, 8.83], [1.3, 10.87, 8.08], [7.51, 6.5, 8.64], [4.77, 7.11, 7.64], [9.12, 0.03, 4.07], [3.85, 6.85, 4.33], [0.19, 7.89, 4.76], [2.84, 6.38, 9.71], [4.52, 4.14, 9.65], [8.7, 4.53, 6.91], [1.46, 10.2, 3.58], [8.85, 8.13, 10.86], [2.63, 2.12, 8.97], [7.15, 3.25, 0.29], [5.86, 7.74, 2.87], [7.55, 10.86, 9.9], [7.01, 0.79, 5.91], [10.69, 4.88, 2.21], [3.76, 10.47, 1.64], [9.07, 1.32, 0.55], [0.85, 4.98, 5.02], [10.26, 6.78, 7.86], [9.07, 0.58, 7.51], [10.98, 2.0, 3.22], [7.01, 3.42, 5.48], [5.85, 8.81, 6.1], [8.63, 8.65, 3.72], [6.84, 5.44, 3.59], [8.02, 2.37, 3.14], [10.28, 10.06, 9.71], [10.88, 10.27, 5.8], [10.66, 10.15, 1.81], [5.02, 0.73, 8.37], [10.83, 2.06, 8.68], [9.76, 2.25, 5.63], [7.71, 6.2, 1.11], [1.57, 8.88, 0.23], [4.11, 1.87, 5.4], [5.19, 6.69, 10.37]], "Sn": [[10.94, 0.9, 6.95], [10.47, 9.54, 3.78], [7.24, 1.53, 1.37], [3.81, 5.29, 0.2], [1.66, 10.44, 1.56], [7.02, 7.47, 10.56], [5.54, 9.61, 2.2], [10.87, 6.15, 3.82], [8.05, 2.25, 6.8], [4.04, 8.01, 5.91], [5.59, 10.36, 9.76]], "Zn": [[7.77, 7.12, 3.06], [2.96, 3.99, 8.52], [0.81, 6.51, 8.96], [6.84, 4.5, 1.73]]}}, "density": {"method": "The volume that VASP's r²SCAN+rVV10 gave after the learned potential's quench.", "known_error": "It was 4% from the measured density (root mean square) in 45 oxide glasses and dense films.", "g_per_cm3": 5.91}, "thermal_conductivity": {"method": "Calculated by the harmonic theory of Allen and Feldman, in r²SCAN+rVV10 without spin, by our plane-wave PAW DFT code. That relaxed the cell's atoms again at its volume, to 0.003 eV/Å, and found its force constants by perturbation theory, at 500 eV and Γ. They were interpolated to 4×4×4 wavevectors, with the long-ranged forces of the Born charges. A mode's diffusivity sums its couplings to the others by the heat flux, and we gave that sum's delta function a Gaussian's standard deviation of 1 meV, which is four spacings of the lower half of the modes. The modes have Bose–Einstein statistics, and the structure is frozen at every temperature. Anharmonicity, the long free paths of sound waves, any electrons' heat and a film's interfaces are left out.", "known_error": "It usually reads low, and it failed its check on films. For about 55 bulk oxide glasses at room temperature, it gave a median 0.8 of the measured value, and 0.65 to 1.1 for eight in ten. About a quarter of those were measured as diffusivities, which we multiplied by our own heat capacities. For 19 oxide and nitride films the median was 0.8 too, but that range was 0.5 to 1.6, and it predicted the changes between one laboratory's films no better than assuming none. In–Zn and In–Ga–Zn oxides read 0.45 to 0.75, and no oxide of Hf or Zr could be checked. Other temperatures are nearly unchecked, and the cold values can be much lower still, as Si₃N₄'s was at 100 K.", "at_300_k_w_per_m_k": 0.725, "along_x_y_and_z_at_300_k_w_per_m_k": [0.727, 0.674, 0.775], "by_temperature_w_per_m_k": {"100 K": 0.423, "150 K": 0.546, "200 K": 0.628, "250 K": 0.685, "300 K": 0.725, "400 K": 0.775, "500 K": 0.803, "600 K": 0.819}}, "dielectric_response": {"method": "Perturbation theory in r²SCAN+rVV10 by our DFT code, on a shifted 2×2×2 mesh, with the ions' part from the harmonic modes at Γ. One soft mode can dominate that part in a cell.", "known_error": "These weren't themselves checked against measurements. In 356 oxide cells both constants were a median 2% above those of a method in VASP, whose static constant erred by about 25% against measured oxides. That one was 1.6 to 1.8 times too high for five of nine films with much La or Zr, and only 0.4 to 0.6 of the four highest measured constants, those of Nb₂O₅, SrTa₂O₆, LaLuO₃ and a bismuth borate.", "electronic_dielectric_constant": 3.97, "static_dielectric_constant": 12.7, "mean_born_charges_e": {"Ge": 3.58, "In": 3.32, "O": -1.99, "Sn": 3.97, "Zn": 2.19}}, "run_times": ["r²SCAN+rVV10 relaxation, perturbation theory with a field and Allen–Feldman sums in our DFT code (104 atoms): 866 s on 16 vCPUs (AMD EPYC)."]}